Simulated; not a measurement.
{"formula": "MnTe2", "space_group": "R-3m", "property": "relaxed structure and formation energy", "method": {"name": "r²SCAN+rVV10", "program": "dft", "known_error": "On layered crystals in our tests, it missed measured formation enthalpies by 0.08 eV per atom and volumes by 1.9% on average. Its competing phases and elements may have used any of our builds. Put on one zero, their energies agreed within 0.13 meV per atom in nine of ten, but about one magnetic run in fifty ended in another state."}, "notes": ["A learned potential took the relaxation's first steps, and DFT finished it. No distortion of lower symmetry was looked for, except any that an order of spins or orbitals brings, so the crystal may be unstable against one.", "The values with spin–orbit coupling rest on a further run, with no atom moved and the spins started along c. All the others leave it out.", "The hull is built from a list of measured and predicted phases of these elements, in the same method. Most of those were relaxed by a learned potential and then loosely by DFT, which in a few left the potential's cell as it was.", "In our tests the cohesive energies of 22 transition metals missed by 0.4 eV per atom on average, and a compound carries its elements' errors in proportion.", "The states at the Fermi level are averaged over about 0.1 eV.", "The formation energy is relative to antiferromagnetic δ-Mn (lower in r²SCAN+rVV10 than its usual form) and trigonal Te.", "r²SCAN+rVV10 can give a metal moments that are too large, or that the real one lacks, and can choose the wrong order.", "r²SCAN's large moments on Mn made several metals' volumes over 5% too large in our tests."], "caution": "Some of these results are doubtful; see the notes after them.", "structure": {"cell": {"a": 3.948, "c": 19.301}, "sites": [["Mn", "3a", 0, 0, 0], ["Te", "6c", 0, 0, 0.4101]], "relaxed_in": "r²SCAN+rVV10", "before_relaxation": {"source": "a guess, made by putting other elements into another crystal's structure, and relaxing or resizing it with learned potentials", "space_group": "R-3m", "cell": {"a": 3.863, "c": 22.399}, "sites": [["Mn", "3a", 0, 0, 0], ["Te", "6c", 0, 0, 0.4024]]}}, "values": {"formation_energy_eV_per_atom": -0.364, "energy_above_hull_meV_per_atom": 46, "cohesive_energy_eV_per_atom": 3.19, "band_gap_eV": 0.0, "states_at_fermi_level_per_eV_per_atom": 0.31, "unenhanced_sommerfeld_coefficient_mJ_per_K2_per_mol_of_atoms": 0.74, "density_g_per_cm3": 5.93, "volume_Å3_per_atom": 28.95, "magnetic_order": "antiferromagnetic", "kind_of_order_is_decided_in_this_method": false, "net_moment_μB_per_formula_unit": 0.0, "formation_energy_with_spin_orbit_eV_per_atom": -0.366, "band_gap_with_spin_orbit_eV": 0.0, "states_at_fermi_level_with_spin_orbit_per_eV_per_atom": 0.33, "dimensions_of_bonding": 2, "is_polar": false, "nearest_neighbours_Å": {"Mn–Te": 2.72}, "neighbours": {"Mn": "6 Te at 2.72 Å [MnTe₆ octahedron, angles 87 to 93°]", "Te": "3 Mn at 2.72 Å"}, "shortest_distances_of_other_pairs_Å": {"Mn–Mn": 3.95}, "lowest_mixture_of_other_formulas": [{"formula": "Mn5Te8", "space_group": "C2/m", "share_of_atoms": 0.867, "formation_energy_eV_per_atom": -0.448, "structure_is_by_analogy": true}, {"formula": "Te", "share_of_atoms": 0.133}], "energy_above_that_mixture_meV_per_atom": 25}, "measured": ["Measured on MnTe2 (Pa-3): density 6.15 g/cm³ (from lattice constant).", "Measured on MnTe2 (Pa-3): formation enthalpy -124.7 kJ/mol (powder, 298 K, EMF with liquid electrolyte).", "Measured on MnTe2 (Pa-3): formation enthalpy -125 kJ/mol (at 298 K, from electromotive forces at 300–450 K).", "Measured on MnTe2 (Pa-3): volume 27.89 Å³/atom (diffraction)."], "notes_on_the_results": {"notes": ["Through its 6 Te, Mn shares edges with 6 Mn.", "The strongest bonds, judged by their lengths, form layers, and the shortest contact between those is Te–Te at 3.47 Å.", "The crystal lies 46 meV per atom above another structure of this formula, one built by analogy with a form of VTe₂, in space group P-3m1. That structure has a formation energy of −0.410 eV per atom and 26.2 Å³ per atom, and is listed with 3 atoms in its primitive cell. On its own mesh of k-points, that structure's gap is zero in r²SCAN+rVV10 (a full calculation may find another magnetic order, and a gap that differs by about 1 eV).", "Another structure of this formula, a measured one (COD 1011352) in space group Pa-3, lies 41 meV per atom below the crystal.", "The magnetic order is undecided, since the lowest states are too close to rank with confidence.", "In its magnetic order, a distortion shifts atoms by up to 0.05 Å, which is averaged out in the structure that is given."]}, "run_times": {"relaxation_and_ground_state": ["The learned potential PET-OMat, first guess at the structure, which DFT may not use (3 atoms): 8 s on 4 vCPUs (Intel Xeon).", "r²SCAN+rVV10 single point, 8 runs (spin-polarised): from 9 s (3 atoms, 100 k-points) to 15 s (3 atoms, 392 k-points, light settings) on 4 vCPUs (Intel Xeon), summing to 1.7 min.", "r²SCAN+rVV10 single point, 8 runs (spin-polarised, light settings): from 3 s (6 atoms, 196 k-points) to 24 s (12 atoms, 128 k-points) on 16 vCPUs, summing to 77 s.", "r²SCAN+rVV10 relaxation (3 atoms, 400 k-points, spin-polarised, 13 steps): 53 s on 4 vCPUs (Intel Xeon).", "r²SCAN+rVV10 relaxation, 7 runs (spin-polarised): from 5 s (6 atoms, 256 k-points, 6 steps) to 2.1 min (12 atoms, 784 k-points, 8 steps) on 16 vCPUs, summing to 4.8 min.", "r²SCAN+rVV10 single point with band energies (12 atoms, 784 k-points, bands at 72 k-points, spin-polarised): 60 s on 16 vCPUs (Intel Xeon).", "r²SCAN+rVV10 single point with density of states (12 atoms, 64 k-points, 512-point k-mesh for the density of states, spin-polarised): 27 s on 16 vCPUs (Intel Xeon).", "r²SCAN+rVV10+SOC single point with density of states (12 atoms, 64 k-points, 512-point k-mesh for the density of states): 76 s on 16 vCPUs (Intel Xeon).", "Together these used 2.5 vCPU-hours."]}}